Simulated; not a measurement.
{"formula": "PbP7", "space_group": "P2_1/c", "property": "infrared spectrum", "method": {"name": "r²SCAN, from the harmonic vibrations at Γ and the Born charges", "program": "dft", "known_error": "In our tests of r²SCAN on 200 measured infrared and Raman lines of 41 crystals, half of the frequencies were within 1.6% and nine in ten within 7%, soft ones worst, but no intensity was compared with a measurement."}, "notes": ["By symmetry, the optical modes are 24Ag + 24Bg, seen in Raman spectra alone; and 23Au + 22Bu, seen in infrared spectra alone.", "Only a few kinds of bond are examined in naming a mode's motion, so it may also stretch others.", "The lines are at their harmonic, transverse frequencies. Stability away from Γ wasn't calculated. Intensities are areas, averaged over directions and for a mole of the formula as it's written. A relative one has the largest as 100, and is null where symmetry forbids the line. Brackets give the direction of the field that is absorbed. Only the main shares of the kinetic energy are given.", "The values leave out spin–orbit coupling.", "The remaining notes are on the crystal's structure and ground state.", "With spin–orbit coupling a gap in r²SCAN is usually too narrow, so it needn't be nearer the real one than the gap without."], "caution": "Some of these results are doubtful; see the notes after them.", "structure": {"cell": {"a": 9.772, "b": 6.874, "c": 12.757, "beta": 122.73}, "sites": [["Pb", "4e", 0.1979, 0.0182, 0.4368], ["P", "4e", 0.0397, 0.098, 0.8213], ["P", "4e", 0.0507, 0.0857, 0.0868], ["P", "4e", 0.2648, 0.571, 0.4032], ["P", "4e", 0.2954, 0.5499, 0.6882], ["P", "4e", 0.3616, 0.0694, 0.8002], ["P", "4e", 0.4004, 0.0845, 0.0878], ["P", "4e", 0.4134, 0.1215, 0.361]], "relaxed_in": "r²SCAN", "starting_structure": "a calculated one from the Materials Project"}, "values": {"infrared_active_lines": 45, "strongest_line_cm-1": 34, "its_intensity_km_per_mol": 65.2, "total_intensity_km_per_mol": 643, "highest_polar_longitudinal_frequency_cm-1": 488, "lines": [{"frequency_cm-1": 31, "symmetry": "Bg", "relative_intensity": null, "raman_active": true, "kinetic_energy": "Pb 97%"}, {"frequency_cm-1": 34, "symmetry": "Bu (⊥ b)", "relative_intensity": 100, "raman_active": false, "kinetic_energy": "Pb 61%, P 39%"}, {"frequency_cm-1": 38, "symmetry": "Au (∥ b)", "relative_intensity": 6, "raman_active": false, "kinetic_energy": "Pb 95%"}, {"frequency_cm-1": 39, "symmetry": "Ag", "relative_intensity": null, "raman_active": true, "kinetic_energy": "Pb 91%"}, {"frequency_cm-1": 47, "symmetry": "Ag", "relative_intensity": null, "raman_active": true, "kinetic_energy": "Pb 95%"}, {"frequency_cm-1": 51, "symmetry": "Bu (⊥ b)", "relative_intensity": 27, "raman_active": false, "kinetic_energy": "Pb 75%, P 25%"}, {"frequency_cm-1": 53, "symmetry": "Bg", "relative_intensity": null, "raman_active": true, "kinetic_energy": "Pb 95%"}, {"frequency_cm-1": 56, "symmetry": "Au (∥ b)", "relative_intensity": 39, "raman_active": false, "kinetic_energy": "Pb 71%, P 29%"}, {"frequency_cm-1": 63, "symmetry": "Bg", "relative_intensity": null, "raman_active": true, "kinetic_energy": "Pb 93%"}, {"frequency_cm-1": 64, "symmetry": "Ag", "relative_intensity": null, "raman_active": true, "kinetic_energy": "Pb 94%"}, {"frequency_cm-1": 71, "symmetry": "Au (∥ b)", "relative_intensity": 58, "raman_active": false, "kinetic_energy": "P 65%, Pb 35%"}, {"frequency_cm-1": 78, "symmetry": "Au (∥ b)", "relative_intensity": 69, "raman_active": false, "kinetic_energy": "P 73%, Pb 27%"}, {"frequency_cm-1": 82, "symmetry": "Bu (⊥ b)", "relative_intensity": 32, "raman_active": false, "kinetic_energy": "P 62%, Pb 38%"}, {"frequency_cm-1": 95, "symmetry": "Ag", "relative_intensity": null, "raman_active": true, "kinetic_energy": "P 98%"}, {"frequency_cm-1": 101, "symmetry": "Au (∥ b)", "relative_intensity": 0, "raman_active": false, "kinetic_energy": "P 88%"}, {"frequency_cm-1": 105, "symmetry": "Bu (⊥ b)", "relative_intensity": 6, "raman_active": false, "kinetic_energy": "P 85%, Pb 15%"}, {"frequency_cm-1": 111, "symmetry": "Bu (⊥ b)", "relative_intensity": 0, "raman_active": false, "kinetic_energy": "P 96%"}, {"frequency_cm-1": 113, "symmetry": "Bg", "relative_intensity": null, "raman_active": true, "kinetic_energy": "P 99%"}, {"frequency_cm-1": 120, "symmetry": "Au (∥ b)", "relative_intensity": 3, "raman_active": false, "kinetic_energy": "P 99%"}, {"frequency_cm-1": 122, "symmetry": "Bg", "relative_intensity": null, "raman_active": true, "kinetic_energy": "P 98%"}, {"frequency_cm-1": 125, "symmetry": "Ag", "relative_intensity": null, "raman_active": true, "kinetic_energy": "P 93%"}, {"frequency_cm-1": 129, "symmetry": "Au (∥ b)", "relative_intensity": 2, "raman_active": false, "kinetic_energy": "P 100%"}, {"frequency_cm-1": 134, "symmetry": "Bu (⊥ b)", "relative_intensity": 17, "raman_active": false, "kinetic_energy": "P 99%"}, {"frequency_cm-1": 139, "symmetry": "Ag", "relative_intensity": null, "raman_active": true, "kinetic_energy": "P 96%"}, {"frequency_cm-1": 142, "symmetry": "Bg", "relative_intensity": null, "raman_active": true, "kinetic_energy": "P 97%"}, {"frequency_cm-1": 147, "symmetry": "Bg", "relative_intensity": null, "raman_active": true, "kinetic_energy": "P 99%"}, {"frequency_cm-1": 151, "symmetry": "Ag", "relative_intensity": null, "raman_active": true, "kinetic_energy": "P 98%"}, {"frequency_cm-1": 158, "symmetry": "Bg", "relative_intensity": null, "raman_active": true, "kinetic_energy": "P 98%"}, {"frequency_cm-1": 160, "symmetry": "Au (∥ b)", "relative_intensity": 2, "raman_active": false, "kinetic_energy": "P 99%"}, {"frequency_cm-1": 161, "symmetry": "Ag", "relative_intensity": null, "raman_active": true, "kinetic_energy": "P 99%"}, {"frequency_cm-1": 163, "symmetry": "Bu (⊥ b)", "relative_intensity": 11, "raman_active": false, "kinetic_energy": "P 99%"}, {"frequency_cm-1": 175, "symmetry": "Ag", "relative_intensity": null, "raman_active": true, "kinetic_energy": "P 99%"}, {"frequency_cm-1": 176, "symmetry": "Au (∥ b)", "relative_intensity": 0, "raman_active": false, "kinetic_energy": "P 100%"}, {"frequency_cm-1": 184, "symmetry": "Bg", "relative_intensity": null, "raman_active": true, "kinetic_energy": "P 99%"}, {"frequency_cm-1": 184, "symmetry": "Bu (⊥ b)", "relative_intensity": 3, "raman_active": false, "kinetic_energy": "P 99%"}, {"frequency_cm-1": 202, "symmetry": "Ag", "relative_intensity": null, "raman_active": true, "kinetic_energy": "P 99%"}, {"frequency_cm-1": 203, "symmetry": "Au (∥ b)", "relative_intensity": 40, "raman_active": false, "kinetic_energy": "P 99%"}, {"frequency_cm-1": 207, "symmetry": "Bg", "relative_intensity": null, "raman_active": true, "kinetic_energy": "P 99%"}, {"frequency_cm-1": 210, "symmetry": "Bu (⊥ b)", "relative_intensity": 45, "raman_active": false, "kinetic_energy": "P 99%"}, {"frequency_cm-1": 219, "symmetry": "Bg", "relative_intensity": null, "raman_active": true, "kinetic_energy": "P 99%"}, {"frequency_cm-1": 220, "symmetry": "Au (∥ b)", "relative_intensity": 14, "raman_active": false, "kinetic_energy": "P 96%"}, {"frequency_cm-1": 224, "symmetry": "Ag", "relative_intensity": null, "raman_active": true, "kinetic_energy": "P 99%"}, {"frequency_cm-1": 225, "symmetry": "Bg", "relative_intensity": null, "raman_active": true, "kinetic_energy": "P 99%"}, {"frequency_cm-1": 227, "symmetry": "Bu (⊥ b)", "relative_intensity": 62, "raman_active": false, "kinetic_energy": "P 99%"}, {"frequency_cm-1": 232, "symmetry": "Ag", "relative_intensity": null, "raman_active": true, "kinetic_energy": "P 100%"}, {"frequency_cm-1": 244, "symmetry": "Bu (⊥ b)", "relative_intensity": 95, "raman_active": false, "kinetic_energy": "P 97%"}, {"frequency_cm-1": 247, "symmetry": "Au (∥ b)", "relative_intensity": 52, "raman_active": false, "kinetic_energy": "P 100%"}, {"frequency_cm-1": 252, "symmetry": "Bu (⊥ b)", "relative_intensity": 88, "raman_active": false, "kinetic_energy": "P 100%"}, {"frequency_cm-1": 252, "symmetry": "Bg", "relative_intensity": null, "raman_active": true, "kinetic_energy": "P 99%"}, {"frequency_cm-1": 254, "symmetry": "Ag", "relative_intensity": null, "raman_active": true, "kinetic_energy": "P 99%"}, {"frequency_cm-1": 260, "symmetry": "Au (∥ b)", "relative_intensity": 0, "raman_active": false, "kinetic_energy": "P 99%"}, {"frequency_cm-1": 264, "symmetry": "Au (∥ b)", "relative_intensity": 12, "raman_active": false, "kinetic_energy": "P 99%"}, {"frequency_cm-1": 266, "symmetry": "Bu (⊥ b)", "relative_intensity": 30, "raman_active": false, "kinetic_energy": "P 99%"}, {"frequency_cm-1": 268, "symmetry": "Ag", "relative_intensity": null, "raman_active": true, "kinetic_energy": "P 99%"}, {"frequency_cm-1": 269, "symmetry": "Bg", "relative_intensity": null, "raman_active": true, "kinetic_energy": "P 99%"}, {"frequency_cm-1": 375, "symmetry": "Bu (⊥ b)", "relative_intensity": 11, "raman_active": false, "kinetic_energy": "P 100%", "motion": "stretches P–P"}, {"frequency_cm-1": 375, "symmetry": "Bg", "relative_intensity": null, "raman_active": true, "kinetic_energy": "P 100%", "motion": "stretches P–P"}, {"frequency_cm-1": 375, "symmetry": "Ag", "relative_intensity": null, "raman_active": true, "kinetic_energy": "P 100%", "motion": "stretches P–P"}, {"frequency_cm-1": 380, "symmetry": "Au (∥ b)", "relative_intensity": 0, "raman_active": false, "kinetic_energy": "P 100%", "motion": "stretches P–P"}, {"frequency_cm-1": 391, "symmetry": "Bu (⊥ b)", "relative_intensity": 2, "raman_active": false, "kinetic_energy": "P 100%", "motion": "stretches P–P"}, {"frequency_cm-1": 396, "symmetry": "Au (∥ b)", "relative_intensity": 0, "raman_active": false, "kinetic_energy": "P 100%", "motion": "stretches P–P"}, {"frequency_cm-1": 407, "symmetry": "Ag", "relative_intensity": null, "raman_active": true, "kinetic_energy": "P 100%", "motion": "stretches P–P"}, {"frequency_cm-1": 408, "symmetry": "Au (∥ b)", "relative_intensity": 2, "raman_active": false, "kinetic_energy": "P 100%", "motion": "stretches P–P"}, {"frequency_cm-1": 410, "symmetry": "Bu (⊥ b)", "relative_intensity": 7, "raman_active": false, "kinetic_energy": "P 100%", "motion": "stretches P–P"}, {"frequency_cm-1": 411, "symmetry": "Bg", "relative_intensity": null, "raman_active": true, "kinetic_energy": "P 100%", "motion": "stretches P–P"}, {"frequency_cm-1": 412, "symmetry": "Ag", "relative_intensity": null, "raman_active": true, "kinetic_energy": "P 100%", "motion": "stretches P–P"}, {"frequency_cm-1": 413, "symmetry": "Bg", "relative_intensity": null, "raman_active": true, "kinetic_energy": "P 100%", "motion": "stretches P–P"}, {"frequency_cm-1": 418, "symmetry": "Au (∥ b)", "relative_intensity": 37, "raman_active": false, "kinetic_energy": "P 100%", "motion": "stretches P–P"}, {"frequency_cm-1": 421, "symmetry": "Bg", "relative_intensity": null, "raman_active": true, "kinetic_energy": "P 100%", "motion": "stretches P–P"}, {"frequency_cm-1": 422, "symmetry": "Bu (⊥ b)", "relative_intensity": 3, "raman_active": false, "kinetic_energy": "P 100%", "motion": "stretches P–P"}, {"frequency_cm-1": 422, "symmetry": "Ag", "relative_intensity": null, "raman_active": true, "kinetic_energy": "P 100%", "motion": "stretches P–P"}, {"frequency_cm-1": 425, "symmetry": "Ag", "relative_intensity": null, "raman_active": true, "kinetic_energy": "P 100%", "motion": "stretches P–P"}, {"frequency_cm-1": 426, "symmetry": "Au (∥ b)", "relative_intensity": 4, "raman_active": false, "kinetic_energy": "P 100%", "motion": "stretches P–P"}, {"frequency_cm-1": 427, "symmetry": "Bu (⊥ b)", "relative_intensity": 11, "raman_active": false, "kinetic_energy": "P 100%", "motion": "stretches P–P"}, {"frequency_cm-1": 431, "symmetry": "Bg", "relative_intensity": null, "raman_active": true, "kinetic_energy": "P 100%", "motion": "stretches P–P"}, {"frequency_cm-1": 432, "symmetry": "Au (∥ b)", "relative_intensity": 8, "raman_active": false, "kinetic_energy": "P 100%", "motion": "stretches P–P"}, {"frequency_cm-1": 433, "symmetry": "Bg", "relative_intensity": null, "raman_active": true, "kinetic_energy": "P 100%", "motion": "stretches P–P"}, {"frequency_cm-1": 435, "symmetry": "Ag", "relative_intensity": null, "raman_active": true, "kinetic_energy": "P 100%", "motion": "stretches P–P"}, {"frequency_cm-1": 436, "symmetry": "Bu (⊥ b)", "relative_intensity": 17, "raman_active": false, "kinetic_energy": "P 100%", "motion": "stretches P–P"}, {"frequency_cm-1": 446, "symmetry": "Bu (⊥ b)", "relative_intensity": 2, "raman_active": false, "kinetic_energy": "P 100%", "motion": "stretches P–P"}, {"frequency_cm-1": 446, "symmetry": "Au (∥ b)", "relative_intensity": 5, "raman_active": false, "kinetic_energy": "P 100%", "motion": "stretches P–P"}, {"frequency_cm-1": 447, "symmetry": "Ag", "relative_intensity": null, "raman_active": true, "kinetic_energy": "P 100%", "motion": "stretches P–P"}, {"frequency_cm-1": 448, "symmetry": "Bg", "relative_intensity": null, "raman_active": true, "kinetic_energy": "P 100%", "motion": "stretches P–P"}, {"frequency_cm-1": 449, "symmetry": "Ag", "relative_intensity": null, "raman_active": true, "kinetic_energy": "P 100%", "motion": "stretches P–P"}, {"frequency_cm-1": 451, "symmetry": "Bg", "relative_intensity": null, "raman_active": true, "kinetic_energy": "P 100%", "motion": "stretches P–P"}, {"frequency_cm-1": 454, "symmetry": "Bu (⊥ b)", "relative_intensity": 51, "raman_active": false, "kinetic_energy": "P 100%", "motion": "stretches P–P"}, {"frequency_cm-1": 455, "symmetry": "Au (∥ b)", "relative_intensity": 3, "raman_active": false, "kinetic_energy": "P 100%", "motion": "stretches P–P"}, {"frequency_cm-1": 461, "symmetry": "Ag", "relative_intensity": null, "raman_active": true, "kinetic_energy": "P 100%", "motion": "stretches P–P"}, {"frequency_cm-1": 464, "symmetry": "Bg", "relative_intensity": null, "raman_active": true, "kinetic_energy": "P 100%", "motion": "stretches P–P"}, {"frequency_cm-1": 483, "symmetry": "Au (∥ b)", "relative_intensity": 3, "raman_active": false, "kinetic_energy": "P 100%", "motion": "stretches P–P"}, {"frequency_cm-1": 484, "symmetry": "Ag", "relative_intensity": null, "raman_active": true, "kinetic_energy": "P 100%", "motion": "stretches P–P"}, {"frequency_cm-1": 487, "symmetry": "Bg", "relative_intensity": null, "raman_active": true, "kinetic_energy": "P 100%", "motion": "stretches P–P"}, {"frequency_cm-1": 488, "symmetry": "Bu (⊥ b)", "relative_intensity": 6, "raman_active": false, "kinetic_energy": "P 100%", "motion": "stretches P–P"}]}, "ground_state": {"method": "r²SCAN", "program": "dft", "energy_above_hull_meV_per_atom": 0, "magnetic_order": "none"}, "notes_on_the_results": {"notes": ["The second strongest line, at 244 cm⁻¹, is 95% as strong as the strongest, so a small error could make them change places.", "The Born charges, as means over directions and each element's atoms, are 3.28 for Pb and −0.47 for P. A line's dipole needn't follow from the mean Born charges, since their principal values run from 1.93 to 4.16 for Pb and from −2.50 to 0.48 for P.", "The remaining notes are on the crystal's structure and ground state.", "Another structure of this formula, one built by analogy in space group P1, is large and not calculated here, and lies about 8 meV per atom below the crystal by learned potentials' estimate. That is too little for an estimate to count, so the energy above the hull may be too low. The estimate rests on a structure that a learned potential relaxed, and DFT didn't.", "Spin–orbit coupling narrows the gap in r²SCAN little, if at all. In our tests on such compounds of Pb, Bi or Po, that gap was typically 20 to 30% narrower than HSE06's, which may itself be too wide."]}, "run_times": {"this_property": ["r²SCAN DFPT Γ-point phonons, permittivity and Born charges with their ground state (32 atoms, 36 k-points, further k-points of its own for the field's response): 4.9 min on 16 vCPUs (Intel Xeon).", "r²SCAN DFPT Γ-point phonons with their ground state (32 atoms, 147 k-points): 16 min on 16 vCPUs (Intel Xeon).", "Together these used 5.5 vCPU-hours."]}}